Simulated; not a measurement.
{"formula": "PN4H8Cl", "space_group": "Pbcn", "property": "refractive index and optical absorption", "method": {"name": "r²SCAN+rVV10 by independent particles, moved to HSE06's gap, without excitons, local fields, phonons or spin–orbit coupling", "program": "dft", "known_error": "In our tests on three crystals of molecules or rare-gas atoms the refractive index was 6 to 9% too high, partly because their relaxed cells are denser than the measured ones."}, "notes": ["The onsets rest on HSE06's gap, which is too narrow in such crystals, and leave out excitons, which lower a real edge and so take back much of that error, or reverse it. In our two tests, that gap lay 0.3 and 0.4 eV above the measured edge of absorption.", "The remaining notes are on the crystal's structure and ground state.", "In a crystal of molecules, the gap in r²SCAN+rVV10 was typically 35 to 45% narrower than by G₀W₀ in our tests."], "caution": "The crystal's structure or ground state is in some doubt; see the notes after the results.", "structure": {"cell": {"a": 4.404, "b": 16.192, "c": 7.668}, "sites": [["P", "4c", 0, 0.128, 0.25], ["N", "8d", 0.1572, 0.1916, 0.1124], ["N", "8d", 0.1763, 0.0652, 0.3785], ["H", "8d", 0.2273, 0.2479, 0.1529], ["H", "8d", 0.2623, 0.1693, 0.0042], ["H", "8d", 0.2525, 0.0098, 0.3349], ["H", "8d", 0.2595, 0.084, 0.4955], ["Cl", "4c", 0, 0.3851, 0.25]], "relaxed_in": "r²SCAN+rVV10", "starting_structure": "a measured one from the Crystallography Open Database"}, "values": {"refractive_index_at_long_wavelengths": 1.61, "electronic_permittivity": 2.59, "refractive_index_at_589_nm": 1.62, "refractive_index_at_589_nm_by_polarisation": {"along a": 1.57, "along b": 1.64, "along c": 1.65}, "birefringence_at_long_wavelengths": 0.076, "birefringence_at_589_nm": 0.078, "abbe_number": 58, "onset_of_direct_absorption_at_1_per_μm_eV": 7.05, "onset_above_band_gap_eV": 0.54, "onset_of_direct_absorption_at_10_per_μm_eV": 7.81, "direct_absorption_at_589_nm_per_μm": 0, "efficiency_of_an_ideal_solar_cell_0.5_μm_thick_by_direct_absorption_percent": 0.0}, "ground_state": {"method": "r²SCAN+rVV10", "program": "dft", "energy_above_hull_meV_per_atom": 17, "magnetic_order": "none"}, "notes_on_the_results": {"notes": ["Every transition is moved up by 1.09 eV, which makes the least direct gap 6.51 eV, as in HSE06. That is also its band gap.", "The transition across r²SCAN+rVV10's least direct gap, at Γ, is forbidden or nearly so: its Kane energy 2|p|²/m is under 0.01 eV. The first transition at that point whose mean Kane energy is 1 eV or more lies 0.49 eV higher.", "Direct absorption that is under 1 per μm, but can still matter in a thick piece, begins at the least direct gap of 6.51 eV.", "Some polarisation reaches 1 per μm at 7.01 eV, and at 7.34 eV all of them do, a spread of 0.33 eV. By axis, it is first reached at 7.01 eV along a, 7.25 eV along b and 7.34 eV along c.", "Up to 14 eV, the mean ε₂, smoothed by 0.1 eV, has peaks of 3.8 at 9.5 eV and 3.5 at 11.1 eV.", "The remaining notes are on the crystal's structure and ground state.", "Its volume ends 5% smaller and its cell's a ends 6% shorter than in the measured structure from which it began. The calculation leaves out thermal and zero-point expansion."]}, "run_times": {"this_property": ["HSE06 single point with band energies (56 atoms, 18 k-points, bands at 6 k-points): 31 s on 16 vCPUs (AMD EPYC).", "r²SCAN+rVV10 single point with independent-particle optics (56 atoms, 30 k-points, 214 bands, k·p interpolation between the k-points): 49 s on 16 vCPUs (AMD EPYC).", "r²SCAN+rVV10 single point with independent-particle optics (56 atoms, 30 k-points, 1 k-point for the optics, 91 empty bands): 21 s on 16 vCPUs (AMD EPYC).", "Together these used 27 vCPU-minutes."]}}